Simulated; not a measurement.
{"property": "core-level binding energies and their shifts (XPS)", "surface": "bare Ir(111)", "species": "HBr (hydrogen bromide), adsorbed whole. Its Br is bonded to 1 Ir of the surface.", "structure_from": "r²SCAN+rVV10 in our DFT code relaxed it, after a search with a learned potential. It's the lowest structure found in which the adsorbate stays whole, but the search also met a lower product of a reaction. In that functional it lies at -0.47 eV from the clean slab and the free adsorbate.", "series": ["Core levels after adsorption of the hydrides of Ge, As, Se and Br on bare Ir(111), changing the element", "Core levels after adsorption of the hydrogen halides on bare Ir(111), changing the halogen", "Core levels after adsorption of HBr on the close-packed faces of bare metals, changing the metal"], "slab": "The slab was cut from the bulk crystal, with 4 atomic layers. The lowest 2 are held at the bulk's places. Here its cell has 64 Ir, Br and H in all, on 1.02 nm², which makes 0.98 of the added species per nm².", "definition": "A binding energy is the energy that takes one electron out of that atom's core shell, with the other electrons relaxed and the nuclei held, as in the main line of an X-ray photoelectron spectrum (XPS). It counts from the Fermi level. For a shift from a gas, the clean face's work function is added. A shift is this line less the other, so that a positive one is a higher binding energy. Its initial-state part is the change in the depth of the shell's Kohn–Sham level without a hole, and its final-state part is the rest, which is negative where the hole is better screened. Satellites, multiplets and vibrations are left out.", "method": "Plane-wave PAW DFT in VASP 6.6.1, in r²SCAN, RPBE and PBEsol, all on that one structure, with a cutoff of 450 eV, real-space projectors, Gaussian smearing of 0.15 eV, a shifted 3×3 mesh, and the Coulomb kernel cut off across the vacuum. The PAW files are Ir, Br_GW and H. Each energy is the difference of two self-consistent total energies, with and without the hole (ΔSCF). The hole is spherical and has no spin, and the rest of the core is frozen. The runs have no spin. The electron goes to the Fermi level. Our own classical correction, for a charge and its mirror image with the calculated dipole, takes out the repulsion of the hole's periodic images. Charges are Bader's, from critic2, and count the hole's own. They're only a rough guide to a shift, since a hole makes its atom's basin swell, and the border between two atoms of one element moves easily. So a species' gain of Bader electrons overstates what the hole draws from the slab, most of all where its atom is bonded to the surface. A bond here is a distance within about 0.4 Å of the sum of two covalent radii.", "scale": "The calculation gives only differences, so each functional is made to match one measured line of each element, which no shift depends on: Br 3d5/2 at 77.36 eV in HBr gas (as given by Beach, 1985); Ir 4f7/2 at 60.8 eV from the Fermi level in iridium (as given by the X-Ray Data Booklet).", "known_errors": "Our lab check was on faces of metals, clean and with atoms or small molecules. r²SCAN missed 19 measured shifts of the substrate's own top atoms by 0.07 eV on average, or 20% of their mean size (RPBE by 0.06 eV and PBEsol by 0.06 eV), and by 0.1 at most, and had the right sign in 15 of the 15 of 0.2 eV or more. It missed 34 binding energies by 0.20 eV on average, or 0.05% (RPBE by 0.26 eV and PBEsol by 0.27 eV), and by 0.7 at most. In a change of those from one species or surface to another it missed by 0.29 eV, or 23% of the changes' mean size. That met our own marks. On the molecules by which we chose the PAW files, r²SCAN's shifts differed on average from those of all-electron PySCF, whose whole core relaxes, by 0.08 eV for Br (3%; 4 molecules; 0.01 eV in the final-state part alone). No all-electron calculation has tested the frozen core of Ir. In tests on Al, Cu or Ru, a line moved by 0.02 eV on average and 0.07 at most with the holes twice as far apart, at the same coverage (6 holes, in PBEsol); by 0.01 eV on average and 0.02 at most with a finer k-mesh (6 holes, in PBEsol); by 0.04 eV on average and 0.14 at most with a cutoff of 600 eV and exact projectors (6 holes, in r²SCAN). At the top of a tall species the holes' distance moved one by 0.11 eV. No thicker slab of a metal was tested. No shift of a surface species from a free molecule was checked against measurements, and such a one also has the error of the face's vacuum level. The lines are for this coverage, and include the field of the species in the other cells. In three PBEsol tests outside metals, a quarter of the coverage moved a line by 0.14 to 0.37 eV, or 14 to 27% of the species' change to the vacuum level. A line also depends on its structure: bonds 0.02 Å shorter moved one molecule's Hf 4f by 0.22 eV.", "substrate": {"about": "Its own lines are of a hole in a supercell of 64 atoms of the bulk crystal, at the slab's calculated lattice. The scales' crystals have lattices of their own, so even a pure metal's line can differ a little from the one that sets its scale.", "binding_energy_eV": {"Ir 4f7/2": {"r²SCAN": 60.81, "RPBE": 60.81, "PBEsol": 60.81}}, "clean_face's_work_function_eV": {"r²SCAN": 5.56, "RPBE": 5.35, "PBEsol": 5.64}, "work_function_with_the_species_in_r²SCAN_eV": 4.91}, "lines": [{"line": "Br 3d5/2", "atom": "Br1", "which_is": "Br in HBr, bonded to H, and to Ir of the surface", "atoms_like_it_with_itself": 1, "bond_lengths_ang": {"H": [1.44], "surface Ir": [2.65]}, "height_over_the_clean_face's_outermost_heavy_atom_ang": 2.7, "binding_energy_eV": {"r²SCAN": 70.47, "RPBE": 70.46, "PBEsol": 70.38}, "shifts": [{"from": "free HBr's Br bonded to H", "eV": {"r²SCAN": -1.33, "RPBE": -1.55, "PBEsol": -1.34}, "initial-state_part_in_r²SCAN_eV": 2.11, "final-state_part_in_r²SCAN_eV": -3.44}], "in_r²SCAN": {"bader_charge_without_and_with_the_hole_e": [-0.04, 0.27], "species'_gain_of_bader_electrons_with_the_hole": 0.59, "correction_for_the_hole's_images_already_included_eV": -0.02}}, {"line": "Ir 4f7/2", "atom": "Ir2", "which_is": "surface Ir bonded to 9 Ir, and to Br of the species", "atoms_like_it_with_itself": 1, "bond_lengths_ang": {"Ir": "2.71 to 2.74", "species Br": [2.65]}, "height_over_the_clean_face's_outermost_heavy_atom_ang": 0.1, "binding_energy_eV": {"r²SCAN": 60.53, "RPBE": 60.52, "PBEsol": 60.54}, "shifts": [{"from": "the substrate's own line", "eV": {"r²SCAN": -0.28, "RPBE": -0.29, "PBEsol": -0.27}, "initial-state_part_in_r²SCAN_eV": -0.31, "final-state_part_in_r²SCAN_eV": 0.03}], "in_r²SCAN": {"bader_charge_without_and_with_the_hole_e": [-0.01, -0.16], "correction_for_the_hole's_images_already_included_eV": 0.0}}], "agreement_of_the_functionals": {"shifts_whose_sign_they_agree_on": 2, "shifts_whose_sign_they_disagree_on": 0, "their_mean_span": "0.12 eV, or 15% of the shifts' mean size"}, "clean_face's_top_atoms'_binding_energies_in_r²SCAN_eV": ["Ir bonded to 9 Ir, 0.0 Å deep: 60.34", "Ir bonded to 12 Ir, 2.2 Å deep: 60.96"], "structure": {"about": "In Å, with z along the outward normal. The atoms with lines are numbered, and the rest of the species and the slab's nearest atoms follow.", "cell_ang": [[10.844, 0.0, 0.0], [-5.422, 9.391, 0.0], [0.0, 0.0, 20.0]], "atoms": ["Br1 0.00 0.00 0.00", "Ir2 0.04 0.00 -2.65", "H 1.40 0.25 0.22", "Ir -1.31 0.78 -4.87", "Ir 0.04 -1.55 -4.86", "Ir 1.39 0.78 -4.86", "Ir 1.41 -2.36 -2.72", "Ir 2.77 0.00 -2.71", "Ir 1.40 2.37 -2.72", "Ir -2.69 0.00 -2.71", "Ir -1.33 -2.36 -2.72", "Ir -1.32 2.37 -2.71"]}, "run_times": ["the ground state of a slab in VASP, in PBEsol and then RPBE and then r²SCAN (66 atoms): 2,061 s on 16 vCPUs (AMD EPYC).", "a core hole of a slab in VASP, in PBEsol and then RPBE and then r²SCAN, 2 runs (66 atoms): 1,534 to 2,101 s each on 16 vCPUs (AMD EPYC)."]}